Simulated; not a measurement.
{"formula": "Li3Sc3TiTe8", "space_group": "R-3m", "property": "electric field gradients and quadrupole couplings", "method": {"name": "r²SCAN+rVV10", "program": "dft", "known_error": "In our tests on 74 crystals, 83 quadrupole couplings of various elements lay typically 10% from the measured ones, and within 25% four times in five, though small ones can be far off."}, "notes": ["The gradients are for atoms at rest. Vzz is the tensor's principal value of largest size. A coupling is the size of eQVzz/h, for the isotope's tabulated quadrupole moment Q (Stone, IAEA, INDC(NDS)-0833, 2021). A site's number counts its element's sites in the structure's order.", "Spin–orbit coupling is left out, which can move the gradients at and beside Te. In our tests it moved some heavy elements' by next to nothing, and Bi's in Bi₂Se₃ by over half.", "The remaining notes are on the crystal's structure and ground state.", "With spin–orbit coupling a gap in r²SCAN+rVV10 is usually too narrow, so it needn't be nearer the real one than the gap without."], "caution": "The crystal's structure or ground state is in some doubt; see the notes after the results.", "structure": {"cell": {"a": 8.167, "c": 20.843}, "sites": [["Li", "9d", 0.5, 0, 0.5], ["Sc", "9e", 0.5, 0, 0], ["Ti", "3a", 0, 0, 0], ["Te", "6c", 0, 0, 0.2513], ["Te", "18h", 0.1619, 0.8381, 0.0795]], "relaxed_in": "r²SCAN+rVV10", "starting_structure": "a calculated one from the Alexandria database"}, "values": {"sites": {"Li": {"Vzz_1e21_V_per_m2": 0.013, "asymmetry": 0.73, "isotope": "7Li", "quadrupole_coupling_size_MHz": 0.012, "highest_NQR_line_MHz": 0.007}, "Sc": {"Vzz_1e21_V_per_m2": -0.72, "asymmetry": 0.19, "Vzz_axis": "along c", "isotope": "45Sc", "quadrupole_coupling_size_MHz": 3.83, "highest_NQR_line_MHz": 0.818}, "Ti": {"Vzz_1e21_V_per_m2": -1.04, "asymmetry": 0.0, "isotope": "49Ti", "quadrupole_coupling_size_MHz": 6.24, "highest_NQR_line_MHz": 1.34}, "Te1": {"Vzz_1e21_V_per_m2": -0.168, "asymmetry": 0.0}, "Te2": {"Vzz_1e21_V_per_m2": 7.95, "asymmetry": 0.13}}}, "ground_state": {"method": "r²SCAN+rVV10", "program": "dft", "energy_above_hull_meV_per_atom": 39, "magnetic_order": "none"}, "notes_on_the_results": {"notes": ["The remaining notes are on the crystal's structure and ground state.", "In r²SCAN+rVV10, a gap as narrow as this crystal's is often half the real one, or less.", "Spin–orbit coupling takes the ground state's density of states at the Fermi level from 0.00 to 0.11 per eV per atom."]}, "run_times": {"this_property": ["r²SCAN+rVV10 single point with electric field gradients (15 atoms, 100 k-points): 31 s on 4 vCPUs (Intel Xeon)."]}}